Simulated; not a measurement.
{"formula": "SeF", "space_group": "P1", "property": "electric field gradients and quadrupole couplings", "method": {"name": "r²SCAN+rVV10", "program": "dft", "known_error": "In our tests on 74 crystals, 83 quadrupole couplings of various elements lay typically 10% from the measured ones, and within 25% four times in five, though small ones can be far off."}, "notes": ["The gradients are for atoms at rest. Vzz is the tensor's principal value of largest size. A site's number counts its element's sites in the structure's order.", "The remaining notes are on the crystal's structure and ground state.", "The gap of a halide in r²SCAN+rVV10 is typically 25 to 35% too narrow, by our tests."], "caution": "The crystal's structure or ground state is in some doubt; see the notes after the results.", "structure": {"cell": {"a": 4.829, "b": 4.787, "c": 7.828, "alpha": 83.24, "beta": 105.32, "gamma": 105.54}, "sites": [["Se", "1a", 0, 0, 0], ["Se", "1a", 0.0265, 0.775, 0.4117], ["Se", "1a", 0.4498, 0.3636, 0.0474], ["Se", "1a", 0.6541, 0.2483, 0.8352], ["F", "1a", 0.1602, 0.5999, 0.6083], ["F", "1a", 0.2546, 0.6158, 0.3177], ["F", "1a", 0.3149, 0.0753, 0.4343], ["F", "1a", 0.8713, 0.9621, 0.5348]], "relaxed_in": "r²SCAN+rVV10", "starting_structure": "a calculated one from the Alexandria database"}, "values": {"sites": {"Se1": {"Vzz_1e21_V_per_m2": -57.0, "asymmetry": 0.35}, "Se2": {"Vzz_1e21_V_per_m2": -27.1, "asymmetry": 0.35}, "Se3": {"Vzz_1e21_V_per_m2": -60.8, "asymmetry": 0.34}, "Se4": {"Vzz_1e21_V_per_m2": -61.2, "asymmetry": 0.38}, "F1": {"Vzz_1e21_V_per_m2": 23.9, "asymmetry": 0.19, "Vzz_axis": "towards a neighbouring Se"}, "F2": {"Vzz_1e21_V_per_m2": 16.4, "asymmetry": 0.06, "Vzz_axis": "towards a neighbouring Se"}, "F3": {"Vzz_1e21_V_per_m2": 24.9, "asymmetry": 0.2, "Vzz_axis": "towards a neighbouring Se"}, "F4": {"Vzz_1e21_V_per_m2": 16.9, "asymmetry": 0.19, "Vzz_axis": "towards a neighbouring Se"}}}, "ground_state": {"method": "r²SCAN+rVV10", "program": "dft", "energy_above_hull_meV_per_atom": 50, "magnetic_order": "none"}, "notes_on_the_results": {"notes": ["By Löwdin's projections, F1's p orbital along the axis of Vzz holds 1.59 electrons, and the two across it 1.94 each on average; F3's p orbital along the axis of Vzz holds 1.58 electrons, and the two across it 1.94 each on average; F4's p orbital along the axis of Vzz holds 1.67 electrons, and the two across it 1.94 each on average. These counts move charge from anions to cations, so they compare only between sites with like neighbours, and to about 0.03 electron. In our tests such counts followed large changes of a gradient, but not always those of about 10%.", "The remaining notes are on the crystal's structure and ground state.", "The crystal's relaxation moved far from the starting structure.", "Another structure of this formula, one from Alexandria in space group P1 too but with its atoms arranged differently, lies 17 meV per atom below the crystal."]}, "run_times": {"this_property": ["r²SCAN+rVV10 single point with electric field gradients (8 atoms, 256 k-points): 22 s on 16 vCPUs (Intel Xeon).", "r²SCAN+rVV10 single point (8 atoms, 256 k-points): 23 s on 16 vCPUs (Intel Xeon).", "Together these used 12 vCPU-minutes."]}}